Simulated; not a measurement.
{"formula": "CuGaGeTe4", "space_group": "I-4", "property": "surface energy and band edges", "of": {"face": "(1 0 1)", "terminations": ["Te, with Cu at 0.71 Å beneath it as cut", "Te, with Ge at 0.74 Å beneath it as cut"]}, "method": {"name": "r²SCAN+rVV10 on a slab, with HSE06 for the band edges that are marked so", "program": "dft", "known_error": "In our tests on ten faces, ionisation energies were on average 0.4 eV off in HSE06 and 0.8 in r²SCAN, and up to 1.1 and 1.7 too low (MgO), and seven faces' affinities 0.3 and 0.4 eV off on average, and up to 0.9 and 1.2; the surface energy is untested."}, "notes": ["The band edges given are the crystal's own.", "The surface stress is rough: in our test on one face of a metal, it went from 0.8 to 1.9 N/m with the mesh and the thickness.", "The cut breaks 2.6 Cu–Te (2.58 Å) and 2.6 Ge–Te (2.62 Å) bonds per nm², for the two new faces together.", "The slab's two sides differ, so its energy and stress are their means, and any pair of numbers is in the order of the terminations.", "The slab is bare and stoichiometric. A learned potential (PET-OMat) chose its cut and starting positions, from which r²SCAN+rVV10 relaxed it, with its middle held. A reconstruction may have been missed.", "The remaining notes are on the crystal's structure and ground state.", "r²SCAN+rVV10 puts Cu's and Ag's filled d levels too high, so such a compound's gap is typically 0.6 to 1.1 eV too narrow, and can close.", "With spin–orbit coupling a gap in r²SCAN+rVV10 is usually too narrow, so it needn't be nearer the real one than the gap without."], "caution": "Some of these results are doubtful; see the notes after them.", "values": {"mean_surface_energy_J_per_m2": 0.55, "ionisation_energy_eV": [5.28, 5.42], "electron_affinity_eV": [4.91, 5.05], "ionisation_energy_hse06_eV": [5.57, 5.58], "electron_affinity_hse06_eV": [4.78, 4.79], "work_function_eV": [5.22, 5.36], "mean_tensile_surface_stress_averaged_over_directions_N_per_m": 0.4, "outer_atoms_move_out_from_slab_middle_A": [{"Te": 0.08}, {"Te": -0.01}]}, "structure": {"cell": {"a": 5.891, "c": 11.668}, "sites": [["Cu", "2a", 0, 0, 0], ["Ga", "2c", 0, 0.5, 0.25], ["Ge", "2b", 0, 0, 0.5], ["Te", "8g", 0.2271, 0.2667, 0.868]], "relaxed_in": "r²SCAN+rVV10", "starting_structure": "a calculated one, made by putting other elements into a structure from the Materials Project or the Crystallography Open Database and relaxing it with the learned potential PET-OMat", "slab": {"atoms": 28, "thickness_A": 21.0, "surface_cell": {"a": 5.89, "b": 7.17, "gamma": 114.3}}}, "ground_state": {"method": "r²SCAN+rVV10", "program": "dft", "energy_above_hull_meV_per_atom": 0, "magnetic_order": "none"}, "notes_on_the_results": {"notes": ["The slab has no gap, because its faces have states of their own or charge passes between them. Moments or a larger reconstruction could open a gap and lower the energy.", "HSE06 was run on a mesh that is coarse for a slab with no gap, so its band edges are less sure.", "The values leave out spin–orbit coupling, which takes the crystal's gap from 0.37 to 0.16 eV, and can move both band edges.", "Another cut of this face, which the learned potential puts about as low or lower, wasn't calculated to the end or failed a check."]}, "run_times": {"this_property": ["The learned potential PET-OMat, first guess at the structure, which DFT may not use (7 atoms): 8 s on 4 vCPUs (Intel Xeon).", "The learned potential PET-OMat, screening and relaxations of candidate slabs, 3 runs (at most 128 atoms): from 55 s (1 face) to 3.5 min (14 faces) on 16 vCPUs, summing to 5.6 min.", "r²SCAN+rVV10 relaxation in a fixed cell, 11 runs (cell with vacuum): from 20 s (21 atoms, 16 k-points, 6 steps) to 15 min (56 atoms, 28 k-points, 8 steps) on 16 vCPUs, summing to 29 min.", "r²SCAN+rVV10 single point, 24 runs: from 9 s (21 atoms, 16 k-points, cell with vacuum) to 7.6 min (56 atoms, 50 k-points, cell with vacuum) on 16 vCPUs, summing to 37 min.", "r²SCAN+rVV10 single point, 3 runs (7 atoms): from 26 s (180 k-points) to 29 s (150 k-points) on 4 vCPUs (Intel Xeon), summing to 83 s.", "r²SCAN+rVV10 single point with band energies (42 atoms, 15 k-points, bands at 18 k-points, cell with vacuum): 3.0 min on 16 vCPUs (Intel Xeon).", "r²SCAN+rVV10 single point with band energies, 2 runs (7 atoms, bands at 1 k-point): 9 s (75 k-points) and 12 s (5×5×5 k-mesh) on 4 vCPUs (Intel Xeon).", "HSE06 single point with band energies (7 atoms, 75 k-points, bands at 3 k-points): 31 s on 16 vCPUs (AMD EPYC).", "HSE06 single point (7 atoms, 75 k-points): 52 s on 16 vCPUs (AMD EPYC).", "HSE06 single point, 4 runs (cell with vacuum): from 83 s (21 atoms, 12 k-points) to 25 min (42 atoms, 8 k-points) on 16 vCPUs, summing to 30 min.", "Together these used 29 vCPU-hours.", "These runs were for 5 cuts of its faces together."]}}